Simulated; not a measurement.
{"formula": "SrSiO3", "space_group": "C2/c", "property": "an error bar on a formation energy", "method": {"name": "BEEF-vdW's ensemble, starting from the crystal as relaxed in r²SCAN", "program": "VASP 6.6.1", "settings": {"compare": "elements"}, "run_in": "BEEF-vdW", "as_run": ["Energies in BEEF-vdW, by VASP. Each spread is one standard deviation over its ensemble of functionals, with the structures and densities held.", "The crystal was relaxed again in BEEF-vdW, and its volume grew by 4.1%."], "by_quantity": ["formation energy: BEEF-vdW, with its ensemble's spread"], "in_general": "The crystal, its elements and competing phases are relaxed in BEEF-vdW, which has an ensemble of variants (Wellendorff et al., 2012). All variants are GGAs with the same dispersion, so their spread misses shared errors. Of our 124 nonmagnetic compounds, 65% had a measured enthalpy within one spread. BEEF-vdW's formation enthalpies averaged 0.18 eV per atom too shallow for insulators, 0.12 for carbides, nitrides and borides, and about right for intermetallics. VASP gives the energies, their parts, forces and stresses, and ASE makes the ensemble's members from the parts. Our own scripts step the structures to their minima, take differences between phases, and work out the members' spread and shares."}, "notes": ["Energies in BEEF-vdW, by VASP. Each spread is one standard deviation over its ensemble of functionals, with the structures and densities held.", "It wasn't set against any competing phase."], "values": {"formation_energy_in_BEEF-vdW_in_eV_per_atom": -3.069, "spread_of_the_formation_energy_over_BEEF-vdW's_ensemble_in_eV_per_atom": 0.254}, "structure": {"cell": {"a": 12.346, "b": 7.152, "c": 10.892, "beta": 111.61}, "sites": [["Sr", "4c", 0.25, 0.25, 0], ["Sr", "8f", 0.0869, 0.2404, 0.4991], ["Si", "4e", 0, 0.8316, 0.25], ["Si", "8f", 0.1239, 0.4579, 0.2463], ["O", "4e", 0, 0.3686, 0.25], ["O", "8f", 0.0472, 0.0654, 0.8892], ["O", "8f", 0.1067, 0.3105, 0.7482], ["O", "8f", 0.127, 0.4079, 0.105], ["O", "8f", 0.2224, 0.4059, 0.3846]], "relaxed_in": "r²SCAN", "starting_structure": "a measured one from the Crystallography Open Database"}, "notes_on_the_results": {"notes": ["The crystal was relaxed again in BEEF-vdW, and its volume grew by 4.1%.", "Formation energy: −3.069 eV per atom, with a spread of 0.254, from fcc Sr (space group Fm-3m), Si (space group Fd-3m) and O₂ molecules."], "on_the_method": {"uncertainty_of_the_calculation": {"formation energy": "0.25 eV per atom"}}}, "run_times": {"this_calculation": ["VASP, BEEF-vdW single point, 2 runs (30 atoms): 2.2 min (15 k-points, light settings) and 3.9 min (48 k-points) on 32 vCPUs (AMD EPYC).", "The learned potential PET-OMat, finite-difference Hessian to precondition DFT's relaxation (30 atoms): 10 s on 4 vCPUs (AMD EPYC).", "VASP, BEEF-vdW relaxation (30 atoms, 15 k-points, 4 steps): 4.4 min on 32 vCPUs (AMD EPYC).", "VASP, BEEF-vdW single point with its error ensemble (30 atoms, 48 k-points): 3.8 min on 32 vCPUs (AMD EPYC).", "VASP, BEEF-vdW single point with its error ensemble, 3 runs: from 16 s (1 atom, 2,000 k-points) to 4.4 min (2 atoms, 1 k-point, spin-polarised) on 16 vCPUs (AMD EPYC), summing to 5.1 min.", "Together these used 9.0 vCPU-hours."]}}